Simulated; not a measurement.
{"formula": "YWGe3", "space_group": "P6_3/mmc", "property": "relaxed structure and formation energy", "method": {"name": "r²SCAN", "program": "dft", "known_error": "On alloys and other crystals with few anions or none in our tests, it missed measured formation enthalpies by 0.05 eV per atom and volumes by 1.5% on average. Its competing phases and elements may have used any of our builds. Put on one zero, their energies agreed within 0.13 meV per atom in nine of ten, but about one magnetic run in fifty ended in another state."}, "notes": ["A learned potential took the relaxation's first steps, and DFT finished it. No distortion of lower symmetry was looked for, except any that an order of spins or orbitals brings, so the crystal may be unstable against one.", "The values with spin–orbit coupling rest on a further run, with no atom moved. All the others leave it out.", "The hull is built from a list of measured and predicted phases of these elements, in the same method. Most of those were relaxed by a learned potential and then loosely by DFT, which in a few left the potential's cell as it was.", "In our tests the cohesive energies of 22 transition metals missed by 0.4 eV per atom on average, and a compound carries its elements' errors in proportion.", "The states at the Fermi level are averaged over about 0.1 eV.", "The formation energy is relative to hcp Y (ferromagnetic in r²SCAN, unlike the real metal; the moments lower that metal by about 40 meV per Y atom), bcc W and diamond Ge.", "Our list of phases has no other structure of this formula, so none was compared."], "structure": {"cell": {"a": 6.229, "c": 5.626}, "sites": [["Y", "2c", "1/3", "2/3", 0.25], ["W", "2a", 0, 0, 0], ["Ge", "6h", 0.7997, 0.5994, 0.25]], "relaxed_in": "r²SCAN", "before_relaxation": {"source": "a guess, made by putting other elements into a known structure and scaling its cell", "space_group": "P6_3/mmc", "cell": {"a": 6.143, "c": 5.713}, "sites": [["Y", "2c", "1/3", "2/3", 0.25], ["W", "2a", 0, 0, 0], ["Ge", "6h", 0.8066, 0.6132, 0.25]]}}, "values": {"formation_energy_eV_per_atom": -0.232, "energy_above_hull_meV_per_atom": 181, "cohesive_energy_eV_per_atom": 4.98, "band_gap_eV": 0.0, "states_at_fermi_level_per_eV_per_atom": 0.24, "unenhanced_sommerfeld_coefficient_mJ_per_K2_per_mol_of_atoms": 0.55, "density_g_per_cm3": 8.62, "volume_Å3_per_atom": 18.9, "magnetic_order": "none", "formation_energy_with_spin_orbit_eV_per_atom": -0.223, "band_gap_with_spin_orbit_eV": 0.0, "states_at_fermi_level_with_spin_orbit_per_eV_per_atom": 0.23, "dimensions_of_bonding": 3, "is_polar": false, "nearest_neighbours_Å": {"Ge–Ge": 2.49, "W–Ge": 2.58, "Y–Ge": 3.14}, "neighbours": {"Y": "12 Ge (6 at 3.14 and 6 at 3.16 Å) [distorted anticuboctahedron]", "W": "6 Ge at 2.58 Å and 2 W at 2.81 Å", "Ge": "2 Ge at 2.49 Å, 2 W at 2.58 Å and 4 Y (2 at 3.14 and 2 at 3.16 Å)"}, "shortest_distances_of_other_pairs_Å": {"Y–W": 3.86}, "lowest_mixture_of_other_formulas": [{"formula": "Y3Ge5", "space_group": "Fdd2", "share_of_atoms": 0.533, "formation_energy_eV_per_atom": -0.774, "structure_is_from": "the Materials Project"}, {"formula": "Ge", "share_of_atoms": 0.267}, {"formula": "W", "share_of_atoms": 0.2}], "energy_above_that_mixture_meV_per_atom": 181}, "notes_on_the_results": {"notes": ["No lower state came from starting with parallel or opposed spins.", "Its electrons could fill whole bands, but these overlap the next by at least 1.55 eV."]}, "run_times": {"relaxation_and_ground_state": ["The learned potential PET-MAD, first guess at the structure, which DFT may not use (10 atoms): 12 s on 4 vCPUs (AMD EPYC).", "r²SCAN single point, 8 runs (10 atoms): from 8 s (252 k-points, light settings) to 14 s (252 k-points, spin-polarised, light settings) on 4 vCPUs (AMD EPYC), summing to 93 s.", "r²SCAN single point, 4 runs (20 atoms, spin-polarised, light settings): from 15 s (126 k-points) to 24 s (144 k-points) on 16 vCPUs (AMD EPYC), summing to 72 s.", "r²SCAN relaxation (10 atoms, 252 k-points, 7 steps): 17 s on 4 vCPUs (AMD EPYC).", "r²SCAN single point with band energies (10 atoms, 7×7×7 k-mesh, bands at 132 k-points): 8 s on 16 vCPUs (AMD EPYC).", "r²SCAN single point with density of states (10 atoms, 5×5×5 k-mesh, 10×10×10 k-mesh for the density of states): 18 s on 4 vCPUs (AMD EPYC).", "r²SCAN+SOC single point with density of states (10 atoms, 5×5×5 k-mesh, 10×10×10 k-mesh for the density of states): 14 s on 16 vCPUs (AMD EPYC).", "Together these used 34 vCPU-minutes."]}}